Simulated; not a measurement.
{"formula": "Pt5InSi", "space_group": "P4/mmm", "property": "shifts of the vibrations at Γ with pressure", "method": {"name": "harmonic modes at Γ, from force constants by perturbation theory in r²SCAN, in cells with 2% less and more volume, with the shape and atoms relaxed", "program": "The DFT code, with our own scripts for the modes and their slopes", "known_error": "In our only test on a metal, Sb, the slope was nearly twice the measured one, while in 14 insulators without moments, half of 62 measured slopes, all under 10 cm⁻¹ per GPa, were met within 0.4."}, "notes": ["A Grüneisen parameter is −d ln ν/d ln V, and a slope is that times the frequency over the bulk modulus, both at zero pressure and 0 K.", "In our tests, two codes' Grüneisen parameters differed by up to 0.15 for lines above 170 cm⁻¹, and mostly by up to 0.4 for those from 90 to 150, and none under 90 was compared. For a line near 90 cm⁻¹ that pressure softens fast, they were −5.9 and −4.4.", "In our tests on 20 non-magnetic metals in r²SCAN, 1.5 times the k-points along each axis changed the highest line's Grüneisen parameter by 3% or less in 18, and by 10 and 14% in the other two.", "The k-points can move a metal's low modes far: in our tests a denser mesh raised one by half in one metal, and made a large imaginary one real in another.", "The values leave out spin–orbit coupling."], "caution": "Some of these results are doubtful; see the notes after them.", "structure": {"cell": {"a": 3.96, "c": 7.093}, "sites": [["Pt", "1a", 0, 0, 0], ["Pt", "4i", 0, 0.5, 0.2969], ["In", "1c", 0.5, 0.5, 0], ["Si", "1b", 0, 0, 0.5]], "relaxed_in": "r²SCAN", "starting_structure": "a calculated one from the Materials Project"}, "values": {"highest_mode_slope_cm-1_per_GPa": 3.4, "highest_mode_gruneisen_parameter": 2.03, "least_gruneisen_parameter_of_modes_from_50_cm-1": 2.03, "modes": [{"frequency_cm-1": 64, "symmetry": "Eg", "allowed_in": "Raman", "gruneisen_parameter": 2.9, "slope_cm-1_per_GPa": 0.8, "kinetic_energy_and_motion": "Pt 100%"}, {"frequency_cm-1": 72, "symmetry": "Eu", "allowed_in": "infrared", "gruneisen_parameter": 4.3, "slope_cm-1_per_GPa": 1.4, "kinetic_energy_and_motion": "Pt 83%, In 16%"}, {"frequency_cm-1": 95, "symmetry": "B2u", "allowed_in": "neither Raman nor infrared", "gruneisen_parameter": 2.5, "slope_cm-1_per_GPa": 1.1, "kinetic_energy_and_motion": "Pt 100%"}, {"frequency_cm-1": 107, "symmetry": "A2u", "allowed_in": "infrared", "gruneisen_parameter": 3.5, "slope_cm-1_per_GPa": 1.7, "kinetic_energy_and_motion": "Pt 56%, In 44%"}, {"frequency_cm-1": 127, "symmetry": "B1g", "allowed_in": "Raman", "gruneisen_parameter": 2.5, "slope_cm-1_per_GPa": 1.4, "kinetic_energy_and_motion": "Pt 100%"}, {"frequency_cm-1": 129, "symmetry": "Eu", "allowed_in": "infrared", "gruneisen_parameter": 2.3, "slope_cm-1_per_GPa": 1.3, "kinetic_energy_and_motion": "Pt 67%, In 27%"}, {"frequency_cm-1": 138, "symmetry": "A1g", "allowed_in": "Raman", "gruneisen_parameter": 2.4, "slope_cm-1_per_GPa": 1.5, "kinetic_energy_and_motion": "Pt 100%"}, {"frequency_cm-1": 159, "symmetry": "A2u", "allowed_in": "infrared", "gruneisen_parameter": 3.0, "slope_cm-1_per_GPa": 2.1, "kinetic_energy_and_motion": "Pt 55%, In 45%"}, {"frequency_cm-1": 163, "symmetry": "Eg", "allowed_in": "Raman", "gruneisen_parameter": 2.4, "slope_cm-1_per_GPa": 1.8, "kinetic_energy_and_motion": "Pt 100%"}, {"frequency_cm-1": 166, "symmetry": "Eu", "allowed_in": "infrared", "gruneisen_parameter": 2.7, "slope_cm-1_per_GPa": 2.0, "kinetic_energy_and_motion": "Pt 51%, In 46%"}, {"frequency_cm-1": 331, "symmetry": "Eu", "allowed_in": "infrared", "gruneisen_parameter": 2.29, "slope_cm-1_per_GPa": 3.4, "kinetic_energy_and_motion": "Si 88%; stretches Pt–Si"}, {"frequency_cm-1": 370, "symmetry": "A2u", "allowed_in": "infrared", "gruneisen_parameter": 2.03, "slope_cm-1_per_GPa": 3.4, "kinetic_energy_and_motion": "Si 97%; stretches Pt–Si"}], "bulk_modulus_GPa": 221, "percent_change_of_axes_for_1_percent_of_volume": {"a": 0.31, "c": 0.37}}, "ground_state": {"method": "r²SCAN", "program": "dft", "energy_above_hull_meV_per_atom": 0, "magnetic_order": "none"}, "notes_on_the_results": {"notes": ["If it's really a metal, free electrons largely hide the infrared lines.", "A separate calculation of its harmonic spectrum, by frozen waves, found no imaginary mode at its own wavevectors."]}, "run_times": {"this_property": ["r²SCAN relaxation in a fixed cell, 5 runs (7 atoms, 810 k-points): from 8 s (3 steps) to 10 s (2 steps) on 16 vCPUs, summing to 45 s.", "r²SCAN DFPT Γ-point phonons with their ground state, 3 runs (7 atoms, 810 k-points): 6.2 to 8.1 min each on 16 vCPUs, summing to 22 min.", "Together these used 6.1 vCPU-hours."]}}